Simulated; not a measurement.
{"material": "amorphous Al₆₅Si₃₅ oxide", "nominal_atomic_percent": {"Al": 24.3, "O": 62.62, "Si": 13.08}, "how_its_cells_were_made": "The learned potential PET-MAD-S 1.6 cooled 6 melts of about 99 atoms (starting temperature 3600 to 4100 K) at 80 to 91 K/ps, with its pressure corrected to DFT's, to 45% of their starting temperature, and then to 300 K in a few ps. VASP, in r²SCAN+rVV10 without spin, then relaxed each glass's atoms and volume at 0 K. Springs kept the hot anions from pairing. So fast a quench leaves more disorder than a real glass has, and the composition may really crystallise or unmix.", "cell": "Number 1 of 6. One cell's values scatter about the glass's.", "atoms_in_the_cell": {"Al": 24, "O": 62, "Si": 13}, "structure": {"method": "A learned potential's quench, last relaxed in r²SCAN+rVV10 by our DFT code.", "cubic_cell_side_angstrom": 10.515, "positions_angstrom": {"Al": [[5.07, 0.26, 2.76], [7.95, 7.28, 8.96], [10.48, 6.02, 3.71], [8.74, 1.46, 3.72], [5.47, 1.44, 7.88], [3.01, 8.03, 1.0], [9.84, 5.95, 6.68], [1.89, 10.2, 2.82], [5.78, 6.45, 0.38], [4.77, 5.29, 4.22], [9.43, 10.03, 8.73], [2.01, 9.43, 9.46], [6.71, 9.62, 7.38], [8.38, 7.6, 2.05], [5.29, 3.11, 0.15], [1.15, 8.6, 6.88], [7.66, 4.53, 0.66], [2.94, 2.03, 1.36], [7.77, 7.08, 5.5], [8.41, 1.75, 6.76], [0.41, 3.4, 1.86], [3.12, 5.06, 1.59], [10.34, 5.71, 0.63], [0.53, 7.15, 9.1]], "O": [[10.45, 2.84, 9.12], [6.34, 7.41, 9.59], [2.17, 3.46, 8.0], [7.37, 8.82, 5.85], [3.58, 9.4, 10.48], [0.73, 5.34, 9.4], [7.82, 2.9, 3.74], [0.35, 8.98, 8.68], [5.38, 1.9, 3.15], [2.63, 8.52, 2.74], [5.72, 10.1, 1.25], [8.35, 6.68, 7.29], [3.32, 0.53, 2.32], [6.82, 2.97, 1.28], [5.82, 4.78, 0.08], [2.66, 8.86, 7.89], [0.43, 4.28, 3.68], [2.3, 3.19, 5.39], [6.25, 6.22, 5.51], [1.11, 0.32, 4.17], [4.19, 6.83, 7.19], [9.47, 6.96, 9.97], [2.74, 8.47, 5.57], [5.85, 4.54, 3.12], [0.65, 6.97, 7.29], [0.02, 9.55, 6.05], [1.42, 6.77, 4.24], [4.42, 4.6, 5.8], [9.46, 0.88, 7.77], [1.23, 2.24, 0.64], [3.74, 3.58, 0.97], [10.43, 4.39, 7.02], [9.66, 1.32, 2.23], [4.31, 1.49, 0.12], [6.0, 5.1, 7.93], [1.89, 2.63, 2.77], [9.33, 6.28, 5.02], [5.59, 0.01, 8.99], [7.62, 7.87, 3.66], [1.73, 0.63, 9.31], [4.2, 6.93, 4.03], [8.08, 4.54, 9.45], [9.58, 1.51, 5.31], [4.01, 1.82, 7.08], [5.08, 9.29, 6.84], [8.8, 9.22, 1.45], [7.37, 6.32, 1.3], [9.91, 6.68, 2.18], [9.79, 0.51, 10.28], [0.85, 9.97, 1.47], [1.73, 7.77, 10.33], [4.03, 6.58, 1.08], [6.04, 2.75, 8.98], [8.01, 9.06, 8.5], [1.47, 1.2, 6.63], [6.86, 0.84, 6.92], [1.37, 5.03, 1.36], [7.79, 3.33, 7.08], [9.45, 4.23, 1.17], [5.46, 9.58, 3.96], [7.87, 0.01, 3.83], [3.16, 4.74, 3.38]], "Si": [[7.06, 3.96, 8.35], [0.56, 1.56, 9.83], [9.82, 10.44, 1.36], [5.23, 5.67, 6.67], [4.89, 10.46, 10.45], [2.78, 7.58, 4.14], [1.99, 3.74, 3.95], [7.0, 9.29, 4.29], [6.45, 3.07, 2.91], [0.7, 4.06, 8.37], [2.56, 2.41, 6.79], [0.41, 0.54, 5.6], [3.84, 8.36, 6.87]]}}, "density": {"method": "The volume that VASP's r²SCAN+rVV10 gave after the learned potential's quench.", "known_error": "It was 4% from the measured density (root mean square) in 45 oxide glasses and dense films.", "g_per_cm3": 2.86}, "thermal_conductivity": {"method": "Calculated by the harmonic theory of Allen and Feldman, in r²SCAN+rVV10 without spin, by our plane-wave PAW DFT code. That relaxed the cell's atoms again at its volume, to 0.003 eV/Å, and found its force constants by perturbation theory, at 500 eV and Γ. They were interpolated to 4×4×4 wavevectors, with the long-ranged forces of the Born charges. A mode's diffusivity sums its couplings to the others by the heat flux, and we gave that sum's delta function a Gaussian's standard deviation of 1.5 meV, which is four spacings of the lower half of the modes. The modes have Bose–Einstein statistics, and the structure is frozen at every temperature. Anharmonicity, the long free paths of sound waves, any electrons' heat and a film's interfaces are left out.", "known_error": "It usually reads low, and it failed its check on films. For about 55 bulk oxide glasses at room temperature, it gave a median 0.8 of the measured value, and 0.65 to 1.1 for eight in ten. About a quarter of those were measured as diffusivities, which we multiplied by our own heat capacities. For 19 oxide and nitride films the median was 0.8 too, but that range was 0.5 to 1.6, and it predicted the changes between one laboratory's films no better than assuming none. In–Zn and In–Ga–Zn oxides read 0.45 to 0.75, and no oxide of Hf or Zr could be checked. Other temperatures are nearly unchecked, and the cold values can be much lower still, as Si₃N₄'s was at 100 K.", "at_300_k_w_per_m_k": 1.19, "along_x_y_and_z_at_300_k_w_per_m_k": [1.19, 1.21, 1.17], "by_temperature_w_per_m_k": {"100 K": 0.487, "150 K": 0.747, "200 K": 0.941, "250 K": 1.08, "300 K": 1.19, "400 K": 1.32, "500 K": 1.4, "600 K": 1.45}}, "dielectric_response": {"method": "Perturbation theory in r²SCAN+rVV10 by our DFT code, on a shifted 2×2×2 mesh, with the ions' part from the harmonic modes at Γ. One soft mode can dominate that part in a cell.", "known_error": "These weren't themselves checked against measurements. In 356 oxide cells both constants were a median 2% above those of a method in VASP, whose static constant erred by about 25% against measured oxides. That one was 1.6 to 1.8 times too high for five of nine films with much La or Zr, and only 0.4 to 0.6 of the four highest measured constants, those of Nb₂O₅, SrTa₂O₆, LaLuO₃ and a bismuth borate.", "electronic_dielectric_constant": 2.6, "static_dielectric_constant": 6.89, "mean_born_charges_e": {"Al": 2.76, "O": -1.74, "Si": 3.18}}, "run_times": ["r²SCAN+rVV10 relaxation, perturbation theory with a field and Allen–Feldman sums in our DFT code (99 atoms): 303 s on 16 vCPUs (AMD EPYC)."]}